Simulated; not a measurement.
{"formula": "SrLaPt10", "space_group": "Pmmm", "property": "plasma frequency and Fermi velocity", "method": {"name": "r²SCAN", "program": "The DFT code and BoltzTraP2 26.3.1", "known_error": "In our tests on 28 metals, its plasma frequencies missed the measured ones by 13% in the median and were mostly too high, most of all in the magnets Fe and FeSn, at 1.7 and 2.6 times the measured."}, "notes": ["BoltzTraP2 interpolated the bands from 1088 irreducible k-points. The sums over the Fermi surface are at 300 K, without spin–orbit coupling. The plasma frequency is Drude's, unscreened. All electrons are taken to have one mean free path λ, which isn't calculated. Correlations that make electrons heavier are left out."], "values": {"plasma_frequency_eV": 4.77, "rms_fermi_velocity_1e5_m_per_s": 4.95, "resistivity_times_mean_free_path_1e-16_ohm_m2": 11.5, "lowest_plasma_frequency_eV": 4.18, "highest_plasma_frequency_eV": 5.76, "resistivity_times_mean_free_path_along_best_axis_1e-16_ohm_m2": 7.86, "resistivity_times_mean_free_path_along_worst_axis_1e-16_ohm_m2": 15.0}, "structure": {"cell": {"a": 4.377, "b": 5.441, "c": 9.415}, "sites": [["Sr", "1a", 0, 0, 0], ["La", "1g", 0, 0.5, 0.5], ["Pt", "1d", 0.5, 0, 0.5], ["Pt", "1f", 0.5, 0.5, 0], ["Pt", "2q", 0, 0, 0.3347], ["Pt", "2r", 0, 0.5, 0.1683], ["Pt", "4v", 0.5, 0.2514, 0.2519]], "relaxed_in": "r²SCAN", "starting_structure": "a calculated one from the Alexandria database"}, "ground_state": {"method": "r²SCAN", "program": "dft", "energy_above_hull_meV_per_atom": 0, "magnetic_order": "none"}, "notes_on_the_results": {"notes": ["The plasma frequency is 5.76 eV along a, 4.20 along c and 4.18 along b, with a root mean square of 4.77. On their own k-mesh, these sums have 0.67 states per eV and atom at the Fermi level.", "The resistivity times λ is 7.86 × 10⁻¹⁶ Ω m² along a, 14.8 along c and 15.0 along b, with a harmonic mean of 11.5."]}, "run_times": {"this_property": ["r²SCAN single point with band energies, 8 runs (12 atoms, 210 k-points): from 12 s (bands at 72 k-points) to 36 s (bands at 320 k-points) on 16 vCPUs (AMD EPYC), summing to 3.4 min.", "BoltzTraP2, band interpolation and Boltzmann transport, 4 runs (12 atoms): from 4 s (8 bands, 72 irreducible k-points) to 10 s (8 bands, 1,088 irreducible k-points) on 4 vCPUs (AMD EPYC), summing to 26 s.", "Together these used 56 vCPU-minutes."]}}